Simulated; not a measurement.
{"formula": "Cs2KMoCl6", "space_group": "Fm-3m", "property": "electric field gradients and quadrupole couplings", "method": {"name": "r²SCAN+U+rVV10 (U = 2.7 eV on Mo)", "program": "dft", "known_error": "In our tests on 74 crystals, none a known magnet or with a U, 83 quadrupole couplings lay typically 10% from the measured ones, but small ones can be far off, and in four salts with nearly degenerate d orbitals Fe's Mössbauer splittings were mostly 1.6 to 3 times too large."}, "notes": ["The gradients are for atoms at rest. Vzz is the tensor's principal value of largest size. A coupling is the size of eQVzz/h, for the isotope's tabulated quadrupole moment Q (Stone, IAEA, INDC(NDS)-0833, 2021).", "The gradients are those of the magnetic state, whose order, uneven filling of the orbitals or slight distortion can give a site a gradient or an asymmetry that the structure's symmetry forbids. Where it makes a site's atoms differ, the largest is given. An NQR line leaves out the hyperfine field of that order, which would split it.", "The remaining notes are on the crystal's structure and ground state.", "r²SCAN+U+rVV10 can choose the wrong magnetic order, or give one to a crystal that really has none."], "caution": "The crystal's structure or ground state is in some doubt; see the notes after the results.", "structure": {"cell": {"a": 10.754}, "sites": [["Cs", "8c", 0.25, 0.25, 0.25], ["K", "4a", 0, 0, 0], ["Mo", "4b", 0.5, 0.5, 0.5], ["Cl", "24e", 0.2711, 0, 0]], "relaxed_in": "r²SCAN+U+rVV10 (U = 2.7 eV on Mo)", "starting_structure": "a calculated one from the Materials Project"}, "values": {"sites": {"Cs": {"Vzz_1e21_V_per_m2": 0.0}, "K": {"Vzz_1e21_V_per_m2": 0.0}, "Mo": {"Vzz_1e21_V_per_m2": 0.0}, "Cl": {"Vzz_1e21_V_per_m2": 9.8, "asymmetry": 0.0, "Vzz_axis": "along ⟨100⟩ (towards a neighbouring Mo)", "isotope": "35Cl", "quadrupole_coupling_size_MHz": 19.4, "highest_NQR_line_MHz": 9.68}}}, "ground_state": {"method": "r²SCAN+U+rVV10", "program": "dft", "energy_above_hull_meV_per_atom": 0, "magnetic_order": "antiferromagnetic"}, "notes_on_the_results": {"notes": ["Among the atoms of Cl, Vzz lies along 3 different directions.", "By Löwdin's projections, Cl's p orbital along the axis of Vzz holds 1.74 electrons, and the two across it 1.89 each on average. These counts move charge from anions to cations, so they compare only between sites with like neighbours, and to about 0.03 electron. In our tests an imbalance of under 0.2 electron followed the gradient poorly.", "The remaining notes are on the crystal's structure and ground state.", "The spins lie 7.6 Å or more apart and hardly couple, so they would be paramagnetic at all but the lowest temperatures.", "The gap in r²SCAN+U+rVV10 may be too narrow, but a U on Mo or W can also open a gap in a crystal that is really a metal."]}, "run_times": {"this_property": ["r²SCAN+U+rVV10 single point with electric field gradients (20 atoms, 64 k-points, spin-polarised): 21 s on 16 vCPUs (Intel Xeon).", "r²SCAN+U+rVV10 single point (20 atoms, 64 k-points, spin-polarised): 32 s on 16 vCPUs (Intel Xeon).", "Together these used 14 vCPU-minutes."]}}